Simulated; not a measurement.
{"formula": "SrAu2S2", "space_group": "I4_1/amd", "property": "point defect", "of": {"defect": "S vacancy"}, "method": {"name": "HSE06 supercell at one k-point, with the atoms held where r²SCAN+rVV10 left them after a search in PBEsol, and corrected for its size", "program": "VASP 6.6.1, with our DFT code for the band gap and the permittivities, and pydefect 0.10.1 for the correction", "known_error": "Seven anion vacancies' levels were 0.5 eV from measured ones on average."}, "notes": ["Charges from +2 to −4 were calculated, in a supercell of 50 atoms whose images lie 11.6 Å apart. There, at one mean-value k-point, away from Γ, VASP relaxed 19 defect structures with PBEsol, and then, with r²SCAN+rVV10, the best at each charge that the defect held. A relaxation stops, often at its first step in the second functional, once it is predicted to gain under 4 meV more in the first or 8 meV in the second, and that gain is counted. One that runs out of steps may have up to 50 meV left. The size correction (after Kumagai and Oba) uses a static permittivity of 10.6 to 13.2 by axis.", "The remaining notes are on the crystal's structure and ground state.", "The gap in r²SCAN+rVV10 is typically 20 to 30% too narrow, by our tests.", "With spin–orbit coupling a gap in r²SCAN+rVV10 is usually too narrow, so it needn't be nearer the real one than the gap without."], "caution": "Some of these results are doubtful; see the notes after them.", "structure": {"origin_choice": 2, "cell": {"a": 6.139, "c": 12.59}, "sites": [["Sr", "4a", 0, 0.75, 0.125], ["Au", "8d", 0, 0, 0.5], ["S", "8e", 0, 0.25, 0.1123]], "relaxed_in": "r²SCAN+rVV10", "starting_structure": "a calculated one, made by putting other elements into a structure from the Materials Project or the Crystallography Open Database and relaxing it with the learned potential PET-OMat"}, "values": {"host_band_gap_eV": 2.43, "stable_charges": [2, 0, -2], "further_charges_may_be_stable": true, "transition_levels": [{"charges": "+2/0", "above_valence_band_eV": 0.21, "below_conduction_band_eV": 2.22}, {"charges": "0/-2", "above_valence_band_eV": 2.19, "below_conduction_band_eV": 0.24}]}, "ground_state": {"method": "r²SCAN+rVV10", "program": "our DFT code", "energy_above_hull_meV_per_atom": 6, "magnetic_order": "none"}, "notes_on_the_results": {"notes": ["VASP then ran HSE06 on six of the defect's structures and on the perfect cell, with the atoms held. Those are the states that were stable in r²SCAN or might become so, and the hybrid hasn't tested any other charge. The valence-band top is the perfect cell's highest level, moved by r²SCAN's step from its k-point to the true top, and the gap of 2.4 eV is HSE06's by our DFT code. These values leave out spin–orbit coupling, which narrows the ground state's gap by 0.19 eV.", "As the Fermi level rises through the gap, the defect's charge goes from +2 to 0, then −2. (+2/0) lies 0.21 eV above the valence-band top and 2.22 eV below the conduction-band bottom. It takes more than one electron at once, but there the charge +1 lies 0.08 eV higher, so near that a negative U isn't shown. (0/−2) lies 2.19 eV above the valence-band top and 0.24 eV below the conduction-band bottom. It takes more than one electron at once (negative U), and there the charge −1 lies 0.11 eV higher.", "Counting from the valence-band top, the study from r²SCAN+rVV10's energies, in the same gap, has (+2/+1) at 0.09 eV; (+1/0) at 0.20 eV; (0/−2) at 2.02 eV.", "At a charge of +2, one Au atom nearby moves 1.7 Å, and then has 2 S at 2.40 to 2.57 Å and 2 Au at 2.77 to 2.92 Å, while one other Au atom moves 1.1 Å. At a charge of 0, one Au atom nearby moves 1.6 Å towards the site, and then has 3 Au at 2.58 to 2.86 Å and 3 Sr at 3.33 Å. At a charge of −2, one Au atom nearby moves 3.3 Å, into the empty site, and then has 4 Au at 2.62 to 2.93 Å and 3 Sr at 3.09 to 3.40 Å, while one other Au atom moves 1.9 Å towards the site.", "That near the valence-band top, and at so high a charge, (+2/0) may not lie in the gap at all, given the error of the correction for the cell's size. That near the conduction-band bottom, and at so high a charge, (0/−2) may not lie in the gap at all, given the error of the correction for the cell's size.", "At a charge of −2 it has in effect become Au on S's site beside a vacancy of Au. No barrier to that change was calculated, so a plain vacancy may persist, with other levels. Only the nearest neighbours are listed, so longer bonds may be left out.", "HSE06 often makes so wide a gap too narrow, by a few tenths of an eV or, in the widest, by over 2 eV, so levels may lie further from one edge or both than is given, and one just inside the true gap may be missed."]}, "run_times": {"this_property": ["Our DFT code, r²SCAN single point, 2 runs (10 atoms): 11 s (36 k-points) and 11 s (144 k-points) on 4 vCPUs (AMD EPYC).", "Our DFT code, r²SCAN single point with band energies, 2 runs (10 atoms, 36 k-points): 9 s (bands at 19 k-points) and 16 s (bands at 49 k-points) on 4 vCPUs (AMD EPYC).", "Our DFT code, HSE06 single point with band energies (10 atoms, 75 k-points, bands at 2 k-points): 58 s on 16 vCPUs (AMD EPYC).", "Our DFT code, r²SCAN single point with band energies (10 atoms, 75 k-points, bands at 4 k-points): 7 s on 4 vCPUs (AMD EPYC).", "Our DFT code, r²SCAN DFPT Γ-point phonons, permittivity and Born charges with their ground state (10 atoms, 75 k-points, further k-points of its own for the field's response): 44 s on 16 vCPUs (AMD EPYC).", "pydefect, finite-size charge corrections, 27 runs: 2 to 3 s each on 4 vCPUs, summing to 55 s.", "Its runs, timed or not, include those on the perfect crystal, and the semilocal search for the defect's structures."]}}